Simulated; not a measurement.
{"formula": "AgNi(SO4)2", "space_group": "C2/m", "property": "electronic permittivity and Born charges", "method": {"name": "HSE06 perturbation theory, with the ions held, on the structure from r²SCAN+U (U = 2.4 eV on Ni), in its magnetic order", "program": "dft", "known_error": "In our tests of HSE06 on 15 magnetic insulators, beside four in which it gave no value or didn't finish, the electronic permittivity was typically 6% from the measured one, and no crystal's mean error was much over 10%, except in two compounds of Eu, whose values were 20 and 51% too high, but no tested crystal had a moment on a 4d or 5d metal."}, "notes": ["The indices and the reflectance, at normal incidence, hold well below the gap and above the vibrations, and the polarisability is by Clausius and Mossotti's relation. A single permittivity is a mean over directions, and the single index and the reflectance follow from the mean electronic permittivity. The principal indices are listed lowest first, and the birefringence is their spread.", "Tensors have x along a and y in the plane of a and b, and a Born tensor is that of the atom at its site's listed position, with a row for each direction of the field. An element's sites are numbered in the structure's order.", "The structure's stability wasn't tested in HSE06.", "The remaining notes are on the crystal's structure and ground state.", "r²SCAN+U can choose the wrong magnetic order, or give one to a crystal that really has none."], "caution": "Some of these results are doubtful; see the notes after them.", "structure": {"cell": {"a": 8.042, "b": 5.249, "c": 6.852, "beta": 93.12}, "sites": [["Ag", "2a", 0, 0, 0], ["Ni", "2c", 0, 0, 0.5], ["S", "4i", 0.3484, 0, 0.272], ["O", "4i", 0.2405, 0, 0.4352], ["O", "4i", 0.2583, 0, 0.0776], ["O", "8j", 0.0428, 0.2691, 0.7188]], "relaxed_in": "r²SCAN+U (U = 2.4 eV on Ni)", "starting_structure": "a calculated one, made by putting other elements into a structure from the Materials Project or the Crystallography Open Database and relaxing it with the learned potential PET-OMat"}, "values": {"electronic_permittivity": 3.87, "refractive_index": 1.97, "principal_refractive_indices": [1.843, 1.844, 2.194], "birefringence": 0.351, "reflectance_below_the_gap": 0.106, "electronic_polarisability_Å3_per_formula_unit": 16.9, "electronic_permittivity_tensor": [[4.43, 0, 0.63], [0, 3.4, 0], [0.63, 0, 3.78]], "born_charges_e": [{"site": "Ag", "mean": 2.5, "tensor": [[3.04, 0, 0.05], [0, 2.02, 0], [0.72, 0, 2.43]]}, {"site": "Ni", "mean": 2.42, "tensor": [[2.24, 0, 0.68], [0, 2.34, 0], [-0.44, 0, 2.67]]}, {"site": "S", "mean": 4.51, "tensor": [[4.64, 0, 1.77], [0, 4.67, 0], [0.1, 0, 4.21]]}, {"site": "O1", "mean": -1.59, "tensor": [[-1.93, 0, 0.33], [0, -0.97, 0], [0.88, 0, -1.86]]}, {"site": "O2", "mean": -1.72, "tensor": [[-2.25, 0, -1.83], [0, -0.77, 0], [-1.01, 0, -2.14]]}, {"site": "O3", "mean": -1.83, "tensor": [[-1.55, -1.13, -0.32], [-0.95, -2.55, -0.07], [-0.06, -0.17, -1.38]]}]}, "ground_state": {"method": "r²SCAN+U", "program": "dft", "energy_above_hull_meV_per_atom": 7, "magnetic_order": "antiferromagnetic"}, "notes_on_the_results": {"notes": ["Where the gap without exact exchange is narrow or closed, as it is here, HSE06's electronic permittivity can be far off.", "The remaining notes are on the crystal's structure and ground state.", "The crystal lies 7 meV per atom above another structure of this formula, one from our own calculations in space group P-1.", "The crystal has moments on Ag, which has no U, and in our tests on such compounds so narrow a gap in r²SCAN+U was typically a seventh of HSE06's."]}, "run_times": {"this_property": ["HSE06 single point (24 atoms, 32 k-points, spin-polarised): 5.5 min on 16 vCPUs (AMD EPYC).", "HSE06 DFPT permittivity and Born charges with their ground state (24 atoms, 32 k-points, further k-points of its own for the field's response, spin-polarised): 9.1 min on 32 vCPUs (AMD EPYC).", "Together these used 6.3 vCPU-hours."]}}